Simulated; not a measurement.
{"formula": "ScZrAu", "space_group": "Cmcm", "property": "orbital make-up of the electronic states", "method": {"name": "r²SCAN, with Löwdin's projections of the states", "program": "our DFT code", "known_error": "In our tests on 61 crystals, our DFT code and VASP agreed within 0.05 eV on a centre and 1 point on a share nine times in ten, but another choice of orbitals often changes a share by 10 to 60% of itself, and typically moves a centre by 0.1 eV, or by 0.3 for an early metal's d and 0.7 for a metal's p."}, "notes": ["Our DFT code projects the states on free atoms' orbitals, made orthogonal by Löwdin's method, and our own script averages over energy, so counts and shares are approximate.", "A shell's centre is the mean energy of the middle 80% of its filled states, over all its element's atoms, and its marks are the means around their 10% and 90% points. Its count includes its share of the bonds, so a formally empty shell has one too.", "Energies are from the Fermi level, and states are counted down to −12 eV, or −17 for Sc 3d and Zr 4d. A shell may have gaps between its marks, so its centre is a mean and needn't be a level. Weight in a distant band can pull a mark far out, and the centre too.", "Densities of states are of both spins, and are converged to about 5%, except beside narrow peaks and in dips. Those at the Fermi level are averaged over about 0.1 eV, so beside a steep edge they take in its tail.", "The rest of the states lies in shells that aren't named, such as most elements' outer s, or in no orbital, as between the atoms. Most metals' empty p shells aren't projected on, so their neighbours' counts and shares take in part of that weight.", "The d shell of Sc is wide enough to take in part of the neighbours' states, so its weight in the filled states and at the Fermi level can be too high.", "These states are calculated without spin–orbit coupling, which would split Au 5d."], "caution": "The crystal's structure or ground state is in some doubt; see the notes after the results.", "structure": {"cell": {"a": 3.433, "b": 15.327, "c": 4.756}, "sites": [["Sc", "4c", 0, 0.0783, 0.25], ["Zr", "4c", 0, 0.7641, 0.25], ["Au", "4c", 0, 0.414, 0.25]], "relaxed_in": "r²SCAN", "starting_structure": "a calculated one from the Alexandria database"}, "values": {"filled_shells": {"Sc 3d": {"electrons_per_atom": 1.8, "centre_eV": -1.89, "lower_mark_eV": -5.5, "upper_mark_eV": -0.2}, "Zr 4d": {"electrons_per_atom": 3.2, "centre_eV": -1.48, "lower_mark_eV": -4.4, "upper_mark_eV": -0.2}, "Au 5d": {"electrons_per_atom": 9.6, "centre_eV": -5.19, "lower_mark_eV": -5.7, "upper_mark_eV": -4.3}}, "states_at_the_fermi_level_per_eV_per_atom": 0.83, "mean_states_per_eV_per_atom_in_ranges_from_the_fermi_level": {"−1.5 to 0 eV": 0.85, "−0.3 to 0 eV": 1.02, "0 to 0.3 eV": 0.91, "0 to 1.5 eV": 1.1}, "shares_at_the_fermi_level_percent": {"Zr 4d": 37, "Sc 3d": 37, "Au 5d": 4, "the rest": 21}, "states_at_the_fermi_level_per_eV_per_atom_of_its_element": {"Sc 3d": 0.93, "Zr 4d": 0.94, "Au 5d": 0.11}}, "ground_state": {"method": "r²SCAN", "program": "our DFT code", "energy_above_hull_meV_per_atom": 97, "magnetic_order": "antiferromagnetic", "kind_of_order_is_decided_in_this_method": false}, "notes_on_the_results": {"notes": ["Within 1.5 eV of the Fermi level the density of states, per eV and atom and averaged over about 0.1 eV, is highest (1.42) at +0.90 eV. Within 1.5 eV of the Fermi level it is lowest (0.57) at −0.60 eV.", "The remaining notes are on the crystal's structure and ground state.", "The magnetic order is undecided, since the lowest states are too close to rank with confidence. DFT often gives a metal weak moments that the real one lacks, so this one's may not be real."]}, "run_times": {"this_property": ["Our DFT code, r²SCAN single point with density of states (12 atoms, 240 k-points, 1,330-point k-mesh for the density of states, spin-polarised): 2.5 min on 16 vCPUs (Intel Xeon)."]}}